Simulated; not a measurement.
{"formula": "BaAu2F12", "space_group": "P1", "property": "one free layer's structure and bands, and the energy to peel it off the crystal", "method": {"name": "r²SCAN+rVV10, with HSE06 for the gap that is marked so", "program": "dft", "known_error": "In our tests its exfoliation energies lay within the wide scatter of measurements for three crystals and 35% under the one measurement for a fourth, the gaps of 11 monolayers were on average a fifth narrower than tunnelling spectra give on a substrate (which itself narrows them), and the ionisation energies of three dichalcogenides were within 0.15 eV of the usual values on a substrate, so that with the narrow gaps their affinities came out 0.4 to 0.6 eV too large, while wide-gap BN's ionisation energy was 1.5 eV too small. Those tests were all without HSE06."}, "notes": ["Here k is in the reciprocal vectors of the layer's cell.", "The layer's other figures leave out spin–orbit coupling.", "The shortest contact between the crystal's layers is F–F.", "The layer was relaxed with about 14 Å of vacuum between its images, keeping its symmetry, and wasn't tested for distortions or unstable vibrations. Its cell is converged to about 0.3% by its stress, with any steps made between relaxations in fixed cells.", "The space group and the ground state are the bulk crystal's, as are the sizes of the errors in the later notes, though their warnings about the method hold for the layer too.", "The remaining notes are on the crystal's structure and ground state.", "In our tests on compounds of Rh, Ir, Pd, Pt or Au with oxygen or a halogen, the gap in r²SCAN+rVV10 was typically 30 to 50% narrower than HSE06's, which may itself be too wide."], "caution": "Some of these results are doubtful; see the notes after them.", "structure": {"free_layer": {"layer_group_in_its_standard_setting": "c211", "cell": {"a": 4.93, "b": 5.447, "gamma": 116.9}, "columns": ["element", "x", "y", "height_Å"], "atoms": [["Ba", 0.0007, 0.0013, 0.0], ["Au", 0.5875, 0.3994, -2.412], ["Au", 0.8118, 0.3994, 2.412], ["F", 0.6801, 0.2669, -3.988], ["F", 0.5893, 0.6991, -3.347], ["F", 0.161, 0.1787, -2.668], ["F", 0.0076, 0.6231, -1.989], ["F", 0.5751, 0.0932, -1.357], ["F", 0.4906, 0.5276, -0.739], ["F", 0.0371, 0.5276, 0.739], ["F", 0.5182, 0.0932, 1.357], ["F", 0.6155, 0.6231, 1.989], ["F", 0.0177, 0.1787, 2.668], ["F", 0.1098, 0.6991, 3.347], ["F", 0.5867, 0.2669, 3.988]], "relaxed_in": "r²SCAN+rVV10"}, "bulk_crystal": {"cell": {"a": 4.939, "b": 5.432, "c": 9.7, "alpha": 89.68, "beta": 104.31, "gamma": 116.94}, "sites": [["Ba", "1a", 0, 0, 0], ["Au", "1a", 0.4324, 0.3337, 0.7429], ["Au", "1a", 0.9675, 0.4584, 0.259], ["F", "1a", -0.0115, 0.1108, 0.7142], ["F", "1a", 0.0882, 0.5475, 0.0807], ["F", "1a", 0.189, 0.2432, 0.2854], ["F", "1a", 0.3264, 0.7817, 0.3604], ["F", "1a", 0.3881, 0.6181, 0.6447], ["F", "1a", 0.4148, 0.1568, 0.5731], ["F", "1a", 0.4473, 0.5063, 0.9227], ["F", "1a", 0.4794, 0.0489, 0.8546], ["F", "1a", 0.6059, 0.1259, 0.1446], ["F", "1a", 0.7452, 0.6728, 0.2147], ["F", "1a", 0.8368, 0.3599, 0.4259], ["F", "1a", 0.8805, 0.5633, 0.7887]], "relaxed_in": "r²SCAN+rVV10", "starting_structure": "a guess, made by putting other elements into another crystal's structure, and relaxing or resizing it with learned potentials"}}, "values": {"exfoliation_energy_meV_per_Å2": 10.8, "exfoliation_energy_meV_per_atom": 17, "layer_band_gap_eV": 2.68, "layer_gap_is_direct": null, "layer_least_direct_gap_eV": 2.68, "layer_least_direct_gap_at": "k = (0, 0.5)", "layer_band_gap_hse06_eV": 4.34, "layer_band_gap_with_spin_orbit_eV": 2.58, "layer_ionisation_energy_eV": 10.52, "layer_electron_affinity_eV": 7.84, "layer_magnetic_order": "none", "layer_thickness_between_outermost_nuclei_Å": 7.98, "layer_strain_when_freed_percent": {"least": -0.2, "greatest": 0.3}, "layer_spacing_in_the_crystal_Å": 9.33, "shortest_contact_between_layers_Å": 2.64}, "ground_state": {"method": "r²SCAN+rVV10", "program": "dft", "energy_above_hull_meV_per_atom": 0, "magnetic_order": "none"}, "notes_on_the_results": {"notes": ["The layer's gap comes out indirect, with its valence top at k = (0.5, 0) and its conduction bottom at k = (0, 0.5), but by under 0.1 eV, too little for the method to settle.", "In HSE06, by the DFT code, at the same positions and without spin–orbit coupling, the layer's gap is 4.34 eV, direct or nearly so. The crystal's gap in HSE06 is 4.09 eV.", "In the DFT code's r²SCAN+rVV10, the layer's gap is 2.58 eV with spin–orbit coupling and 2.68 eV without.", "The remaining notes are on the crystal's structure and ground state.", "Only estimates put some other structures of this formula higher, so one may still be lower. They rest partly on a stored DFT result in the DFT code's r²SCAN, shifted by a fit to the scale of the DFT code's r²SCAN+rVV10, and partly on structures that a learned potential relaxed, and DFT didn't."]}, "run_times": {"this_property": ["r²SCAN+rVV10 single point, 11 runs (15 atoms): from 7 s to 11 s (both of those: 75 k-points) on 16 vCPUs (AMD EPYC), summing to 1.7 min.", "r²SCAN+rVV10 single point, 2 runs (15 atoms, cell with vacuum): 17 s (15 k-points) and 21 s (25 k-points) on 4 vCPUs (AMD EPYC).", "r²SCAN+rVV10 relaxation in a fixed cell, 5 runs (15 atoms, 25 k-points, cell with vacuum): from 12 s to 17 s (both of those: 6 steps) on 16 vCPUs (AMD EPYC), summing to 70 s.", "r²SCAN+rVV10 single point with band energies, 4 runs (15 atoms, 25 k-points, cell with vacuum): from 14 s (bands at 24 k-points) to 25 s (bands at 56 k-points) on 16 vCPUs (AMD EPYC), summing to 78 s.", "HSE06 single point with band energies, 2 runs (15 atoms, bands at 4 k-points): 36 s (25 k-points, cell with vacuum) and 39 s (60 k-points) on 16 vCPUs (AMD EPYC).", "r²SCAN+rVV10+SOC single point with band energies (15 atoms, 15 k-points, bands at 8 k-points, cell with vacuum): 18 s on 16 vCPUs (AMD EPYC).", "Together these used 93 vCPU-minutes."]}}